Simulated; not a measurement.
{"material": "amorphous Al₅₃Hf₂₁Sc₂₀Si₆ oxide", "family": "amorphous high-κ oxides", "design": {"base": "Al", "second": "Hf", "second_percent": 21, "third": "Si", "third_percent": 6, "fourth": "Sc", "fourth_percent": 20, "nitrogen": 0}, "nominal_atomic_percent": {"Al": 20.11, "Hf": 7.97, "O": 62.05, "Sc": 7.59, "Si": 2.28}, "method": "One cell of this glass, which learned potentials quenched from the melt and DFT then relaxed. One cell's values scatter about the glass's. Springs kept the hot anions from pairing. So fast a quench leaves more disorder than a real glass has, and the composition may really crystallise or unmix. VASP then calculated the cells in r²SCAN+rVV10 at one k-point, without spin. A cell counts as relaxed if no force is over 0.15 eV/Å. A learned potential proposes how the ions follow a strain or a field, and directions in which it slides are pinned. That can leave one cell's modulus a fifth too high. The moduli are Voigt's averages, an upper bound. Neighbours are counted within 1.32 times the cation's usual distance to its three nearest anions, and their means are over the cations. The mean bond length averages each kind of bond's median. The formation energy is from the elements' crystals and molecules, whose runs had their own cutoff and k-meshes, with no correction. The electrons' responses are plain r²SCAN's. The spectrum is of independent electrons on a finer mesh, with the empty bands raised by HSE06's shift. Tauc's line is fitted where α is 30,000 to 200,000 per cm, and no gap is given where it ends well below the cells' lowest transitions. The index is at 633 nm, from ε∞ in a finite field, with that spectrum's dispersion.", "check_against_measurements": {"summary": "Against measurements on dense films and bulk glasses of oxides and oxynitrides, this method's mean error, and its root-mean-square error in a change, were: density 1% low and 5% (45 cases); Young's modulus 18% low and 21% (29 cases); index 1% high and 3% (34 cases); dielectric constant κ 3% low and 37% (76 cases); Tauc gap 13% low and 23% (31 cases, and 1 with no value). Over amorphous materials of all sorts, they were 1% high and 2% for 50 bond lengths, and 1% high and 13% for 53 coordination numbers. No formation energy or thermal conductivity was compared.", "properties": {"density": {"bar": "met", "least_change_taken_as_resolved": "12%"}, "Young's modulus": {"bar": "missed, with an error in a change of 21% (23% among films), against a bar of 11% and 64% for predicting no change", "least_change_taken_as_resolved": "26%"}, "refractive index": {"bar": "missed, with an error in a change of 4.1% among films, against a bar of 3.5% and 19% for predicting no change", "least_change_taken_as_resolved": "7%"}, "dielectric constant κ": {"bar": "missed, with an error in a change of 37% (45% among films), against a bar of 15% and 90% for predicting no change", "least_change_taken_as_resolved": "57%"}, "Tauc gap": {"bar": "missed, with an error in a change of 23%, against a bar of 9% and 39% for predicting no change", "least_change_taken_as_resolved": "26%"}, "mean bond length": {"bar": "missed, with an error in a change of 2.7% among films, against a bar of 2% and 22% for predicting no change", "least_change_taken_as_resolved": "4%"}, "mean coordination number": {"bar": "missed, with an error in a change of 13% (15% among films), against a bar of 10% and 69% for predicting no change", "least_change_taken_as_resolved": "17%"}}}, "atoms_in_the_cell": {"Al": 20, "Hf": 8, "O": 62, "Sc": 8, "Si": 2}, "density_g_per_cm3": 4.944, "youngs_modulus_gpa": 132.367, "mean_coordination": 5.237, "mean_bond_length_angstrom": 1.948, "formation_energy_ev_per_atom": -3.422, "static_dielectric_constant": 13.261, "refractive_index": 1.873, "tauc_gap_ev": 5.635, "bulk_modulus_gpa": 106.866, "shear_modulus_gpa": 51.164, "electronic_dielectric_constant": 3.428, "hse06_gap_between_levels_at_gamma_ev": 5.429, "failures": [], "structure_from_the_learned_potential": {"cubic_cell_side_angstrom": 10.434, "positions_angstrom": {"Al": [[2.093, 9.171, 7.649], [6.513, 5.285, 2.513], [4.382, 6.714, 1.858], [0.029, 6.67, 3.969], [9.644, 5.704, 1.151], [8.756, 0.579, 7.394], [10.152, 4.564, 5.849], [6.33, 8.251, 0.568], [0.162, 7.446, 6.691], [2.814, 8.506, 4.255], [1.87, 0.798, 2.425], [1.385, 9.99, 0.019], [1.025, 10.357, 5.315], [6.358, 9.622, 8.079], [9.475, 1.191, 3.304], [7.422, 4.617, 0.099], [0.572, 3.801, 3.026], [8.694, 9.164, 5.025], [4.647, 7.576, 6.56], [4.051, 8.281, 9.582]], "Hf": [[3.83, 1.382, 4.837], [6.04, 2.359, 7.312], [3.535, 3.925, 2.231], [9.603, 7.683, 9.46], [7.23, 6.11, 7.238], [4.998, 4.893, 5.214], [3.617, 1.708, 9.746], [1.151, 1.88, 7.626]], "O": [[0.57, 1.999, 3.03], [4.669, 5.373, 3.18], [6.052, 4.358, 6.808], [8.075, 8.011, 0.377], [6.132, 7.9, 7.54], [9.638, 7.654, 5.196], [0.567, 6.698, 0.149], [2.051, 1.086, 0.664], [2.14, 4.336, 3.437], [2.092, 0.165, 8.759], [2.306, 10.278, 3.948], [6.492, 1.901, 2.545], [8.478, 2.23, 4.237], [0.97, 9.594, 1.87], [8.744, 4.757, 6.85], [1.628, 7.304, 3.746], [7.839, 9.882, 6.341], [6.61, 5.408, 9.079], [3.596, 8.31, 7.877], [5.293, 0.515, 7.489], [7.806, 8.866, 3.588], [6.161, 7.072, 2.244], [10.048, 4.911, 4.105], [6.678, 4.15, 3.91], [10.399, 0.337, 6.73], [6.201, 6.589, 5.451], [5.724, 4.527, 1.045], [8.037, 2.994, 10.154], [3.734, 6.035, 6.243], [0.834, 5.862, 6.347], [8.065, 5.133, 1.722], [2.933, 5.821, 1.285], [4.911, 7.072, 0.136], [10.08, 9.552, 10.204], [5.54, 9.25, 9.667], [8.916, 7.289, 7.627], [6.301, 9.629, 1.713], [4.747, 1.076, 0.835], [2.341, 0.898, 6.13], [0.767, 8.14, 8.203], [3.272, 2.012, 3.003], [3.728, 8.127, 2.672], [9.002, 5.468, 9.864], [8.886, 0.609, 1.775], [5.252, 2.873, 9.104], [0.75, 3.958, 8.621], [7.968, 2.192, 7.345], [3.057, 5.44, 8.801], [9.939, 7.093, 2.334], [9.942, 1.653, 8.842], [7.839, 10.342, 8.821], [3.159, 3.47, 0.278], [0.313, 4.347, 1.383], [4.33, 8.596, 5.178], [3.738, 3.319, 5.565], [4.98, 0.117, 3.545], [0.724, 3.185, 6.154], [2.906, 2.68, 8.09], [1.603, 8.75, 5.94], [9.972, 10.211, 4.257], [2.595, 8.655, 0.042], [5.914, 2.013, 5.154]], "Sc": [[9.189, 3.652, 8.589], [1.707, 7.639, 1.685], [8.667, 1.064, 10.256], [5.815, 8.61, 3.647], [9.148, 9.043, 1.913], [4.731, 4.802, 9.673], [2.4, 4.603, 7.077], [1.643, 4.912, 10.163]], "Si": [[5.587, 0.607, 2.096], [6.938, 2.538, 3.981]]}}, "structure_relaxed_by_dft": {"cubic_cell_side_angstrom": 10.427, "positions_angstrom": {"Al": [[2.095, 9.169, 7.634], [6.518, 5.286, 2.521], [4.387, 6.701, 1.852], [0.029, 6.664, 3.97], [9.636, 5.703, 1.147], [8.75, 0.586, 7.414], [10.135, 4.544, 5.842], [6.325, 8.252, 0.565], [0.156, 7.439, 6.691], [2.803, 8.499, 4.258], [1.88, 0.799, 2.425], [1.385, 9.986, 0.025], [1.019, 10.343, 5.313], [6.347, 9.626, 8.069], [9.476, 1.196, 3.312], [7.412, 4.603, 0.1], [0.594, 3.798, 3.025], [8.677, 9.163, 5.036], [4.648, 7.575, 6.547], [4.047, 8.275, 9.568]], "Hf": [[3.829, 1.359, 4.837], [6.016, 2.371, 7.304], [3.573, 3.896, 2.202], [9.599, 7.691, 9.446], [7.215, 6.101, 7.229], [4.971, 4.903, 5.195], [3.625, 1.69, 9.718], [1.148, 1.875, 7.621]], "O": [[0.583, 1.996, 3.03], [4.673, 5.376, 3.173], [6.047, 4.362, 6.783], [8.071, 8.014, 0.377], [6.13, 7.897, 7.543], [9.63, 7.654, 5.191], [0.563, 6.704, 0.15], [2.067, 1.087, 0.661], [2.173, 4.327, 3.407], [2.094, 0.165, 8.755], [2.306, 10.269, 3.946], [6.491, 1.917, 2.554], [8.485, 2.238, 4.252], [0.976, 9.59, 1.869], [8.736, 4.755, 6.846], [1.629, 7.291, 3.737], [7.82, 9.885, 6.353], [6.609, 5.392, 9.069], [3.595, 8.3, 7.865], [5.26, 0.525, 7.502], [7.796, 8.86, 3.593], [6.166, 7.072, 2.231], [10.058, 4.904, 4.102], [6.672, 4.157, 3.925], [10.387, 0.32, 6.731], [6.169, 6.604, 5.443], [5.714, 4.523, 1.052], [8.031, 2.98, 10.153], [3.72, 6.042, 6.239], [0.821, 5.847, 6.348], [8.059, 5.123, 1.717], [2.945, 5.81, 1.265], [4.909, 7.069, 0.131], [10.074, 9.561, 10.196], [5.528, 9.252, 9.658], [8.906, 7.28, 7.619], [6.303, 9.632, 1.705], [4.764, 1.112, 0.83], [2.337, 0.881, 6.139], [0.767, 8.144, 8.196], [3.285, 1.999, 2.998], [3.732, 8.115, 2.674], [9.0, 5.46, 9.854], [8.879, 0.602, 1.795], [5.25, 2.888, 9.101], [0.747, 3.927, 8.622], [7.943, 2.195, 7.343], [3.046, 5.445, 8.79], [9.928, 7.082, 2.338], [9.908, 1.638, 8.81], [7.823, 10.332, 8.829], [3.162, 3.469, 0.261], [0.326, 4.354, 1.388], [4.318, 8.616, 5.18], [3.751, 3.301, 5.556], [4.982, 0.117, 3.537], [0.716, 3.17, 6.143], [2.91, 2.685, 8.08], [1.6, 8.732, 5.927], [9.962, 10.202, 4.26], [2.598, 8.653, 0.041], [5.916, 1.995, 5.154]], "Sc": [[9.172, 3.647, 8.587], [1.721, 7.626, 1.678], [8.664, 1.046, 10.264], [5.798, 8.6, 3.643], [9.142, 9.026, 1.924], [4.718, 4.803, 9.665], [2.392, 4.608, 7.075], [1.635, 4.902, 10.159]], "Si": [[5.595, 0.619, 2.093], [6.94, 2.545, 3.994]]}}, "run_times": ["melt and quench on the learned potential PET-MAD-S 1.6 (with VASP's single points, to correct its pressure), 6 runs (100 to 103 atoms): 4,283 to 8,018 s each on 4 vCPUs (AMD EPYC).", "r²SCAN+rVV10 relaxation in VASP, 6 runs (100 to 103 atoms): 247 to 850 s each on 16 vCPUs (AMD EPYC, Intel Xeon).", "r²SCAN response to a field in VASP, 4 runs (100 to 103 atoms): 814 to 1,452 s each on 16 vCPUs (AMD EPYC).", "r²SCAN+rVV10 force constants in VASP, 4 runs (100 to 103 atoms): 449 to 713 s each on 16 vCPUs (AMD EPYC).", "r²SCAN+rVV10 elastic constants in VASP, 6 runs (100 to 103 atoms): 643 to 1,101 s each on 16 vCPUs (AMD EPYC).", "HSE06 levels in VASP, 4 runs (100 to 103 atoms): 94 to 320 s each on 16 vCPUs (AMD EPYC, Intel Xeon).", "r²SCAN optical spectrum in VASP, 4 runs (100 to 103 atoms): 450 to 821 s each on 16 vCPUs (AMD EPYC, Intel Xeon)."]}